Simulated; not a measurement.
{"formula": "Rb2U3SnS8", "space_group": "R3m", "property": "refractive index and optical absorption", "method": {"name": "r²SCAN+rVV10 by independent particles, moved to HSE06's gap, without excitons, local fields, phonons or spin–orbit coupling", "program": "dft", "known_error": "We have no test on magnets, and in our tests on 54 other crystals with direct gaps over 1.2 eV, it missed the refractive index measured below the gap by 3% on average."}, "notes": ["Spin–orbit coupling, which is left out, splits a partly filled f shell, and may change the gap and this spectrum markedly.", "The onsets share the error of HSE06's gap. We have no test on such magnets, and in our tests on four magnetic dioxides of actinides HSE06 missed the measured gap by 0.3 eV on average.", "Coordinates of k are in the reciprocal axes of the conventional cell.", "The remaining notes are on the crystal's structure and ground state.", "A partly filled 5f shell has several states in r²SCAN, and a calculation can end in one that is up to 0.1 eV per atom above the lowest, with another gap and another ranking of the magnetic orders.", "The ground state's moments on uranium are the spins alone, without the orbital moments that spin–orbit coupling brings. The real moments on uranium, and their order, may be quite different, or they may vanish.", "r²SCAN puts the filled 5f levels of uranium too high and the empty ones too low, so the real gap may be much wider than r²SCAN's.", "The ground state's two gaps alone don't show whether spin–orbit coupling has inverted the bands.", "r²SCAN+rVV10 can choose the wrong magnetic order, or give one to a crystal that really has none."], "caution": "Some of these results are doubtful; see the notes after them.", "values": {"refractive_index_at_long_wavelengths": 2.33, "electronic_permittivity": 5.45, "refractive_index_at_589_nm": 2.94, "refractive_index_at_589_nm_by_polarisation": {"across c": 3.28, "along c": 2.09}, "birefringence_at_long_wavelengths": 0.464, "birefringence_at_589_nm": 1.19, "abbe_number": null, "onset_of_direct_absorption_at_1_per_μm_eV": 2.28, "onset_above_band_gap_eV": 0.14, "onset_of_direct_absorption_at_10_per_μm_eV": 2.32, "direct_absorption_at_589_nm_per_μm": 0, "efficiency_of_an_ideal_solar_cell_0.5_μm_thick_by_direct_absorption_percent": 16.2}, "structure": {"cell": {"a": 8.094, "c": 23.879}, "sites": [["Rb", "3a", 0, 0, 0], ["Rb", "3a", 0, 0, 0.3605], ["U", "9b", 0.1645, 0.8355, 0.1959], ["Sn", "3a", 0, 0, 0.7542], ["S", "3a", 0, 0, 0.1349], ["S", "3a", 0, 0, 0.5855], ["S", "9b", 0.1637, 0.8363, 0.4662], ["S", "9b", 0.181, 0.819, 0.9212]], "relaxed_in": "r²SCAN+rVV10", "starting_structure": "a calculated one from the Alexandria database"}, "ground_state": {"method": "r²SCAN+rVV10", "program": "dft", "energy_above_hull_meV_per_atom": 83, "magnetic_order": "ferromagnetic", "kind_of_order_is_decided_in_this_method": false}, "notes_on_the_results": {"notes": ["Every transition is moved up by 1.77 eV, which makes the least direct gap 2.16 eV, as in HSE06. That is also its band gap, to within 0.02 eV.", "The transition across r²SCAN+rVV10's least direct gap, at a point near k = (0.33, 0.33, 0.05), is forbidden or nearly so: its Kane energy 2|p|²/m is under 0.01 eV. No transition at that point up to 3.0 eV higher has a mean Kane energy of 1 eV.", "Some polarisation reaches 1 per μm at 2.28 eV, and at 2.87 eV all of them do, a spread of 0.59 eV. By axis, it is first reached at 2.28 eV across c and 2.87 eV along c.", "Up to 9 eV, the mean ε₂, smoothed by 0.1 eV, has peaks of 9.9 at 2.4 eV, 0.65 at 3.5 eV and 5.9 at 6.8 eV.", "The mean index doesn't rise from 656 nm to 486, where it is 2.68 and 1.52, so it has no Abbe number.", "Sunlight (AM1.5G) offers 11.6 mA/cm² above the band gap of 2.15 eV, of which a film 500 nm thick on a mirror, with no reflection at its front, absorbs 9.5. With only the radiative loss of a perfect absorber with that gap, a film's efficiency would be 16.2%. That is as uncertain as the absorption near the edge.", "The shift exceeds the gap that it corrects, so the strength of the absorption near the edge is uncertain. Where that absorption is strong, the index is uncertain too, even at long wavelengths. In a magnet one shift for all transitions is crude, and those within an ion's own shell, which colour many such crystals, are missing. With uranium, spin–orbit coupling could lower the edge by anything from almost nothing to about 1.2 eV, and no value from this spectrum is corrected for that. If p, d or f levels of uranium form a band edge, spin–orbit coupling mixes them, which can brighten a weak or forbidden transition, though not one that parity forbids, and can shrink the spread between polarisations. r²SCAN+rVV10 misplaces the f levels of uranium, so the transitions from or to them are unreliable.", "The remaining notes are on the crystal's structure and ground state.", "The magnetic order is undecided, since the lowest states are too close to rank with confidence."]}, "run_times": {"this_property": ["HSE06 single point with band energies, 2 runs (14 atoms, 16 k-points, bands at 4 k-points, spin-polarised): 4.9 to 12 min each on 16 vCPUs.", "PBEsol+U single point, 3 runs (14 atoms, 9 k-points, spin-polarised): 45 s to 6.0 min each on 4 vCPUs (Intel Xeon), summing to 10 min.", "PBEsol+U search for the lowest filling of the orbitals (14 atoms, 9 k-points, spin-polarised, light settings): 8.8 min on 4 vCPUs (Intel Xeon).", "r²SCAN+rVV10 single point with independent-particle optics, 2 runs (14 atoms, 98 k-points, spin-polarised): 2.1 min (1 k-point for the optics, 55 empty bands) and 11 min (115 empty bands, k·p interpolation between the k-points) on 16 vCPUs (Intel Xeon).", "Together these used 9.3 vCPU-hours."]}}